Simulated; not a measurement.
{"formula": "BaCaCdCl6", "space_group": "P-31c", "property": "relaxed structure and formation energy", "method": {"name": "r²SCAN+rVV10", "program": "dft"}, "notes": ["A learned potential took the relaxation's first steps, and DFT finished it. No distortion of lower symmetry was looked for, except any that an order of spins or orbitals brings, so the crystal may be unstable against one.", "The hull is built from a list of measured and predicted phases of these elements, in the same method. Most of those were relaxed by a learned potential and then loosely by DFT, which in a few left the potential's cell as it was.", "The formation energy is relative to bcc Ba, fcc Ca, hcp Cd and Cl₂ molecules.", "Our list of phases has no other structure of this formula, so none was compared.", "The gap of a halide in r²SCAN+rVV10 is typically 25 to 35% too narrow, by our tests."], "structure": {"cell": {"a": 6.909, "c": 13.088}, "sites": [["Ba", "2b", 0, 0, 0], ["Ca", "2c", "1/3", "2/3", 0.25], ["Cd", "2d", "2/3", "1/3", 0.25], ["Cl", "12i", 0.01, 0.3693, 0.6341]], "relaxed_in": "r²SCAN+rVV10", "before_relaxation": {"source": "a calculated one from the Alexandria database", "space_group": "P-31c", "cell": {"a": 6.997, "c": 13.416}, "sites": [["Ba", "2b", 0, 0, 0], ["Ca", "2c", "1/3", "2/3", 0.25], ["Cd", "2d", "2/3", "1/3", 0.25], ["Cl", "12i", 0.0087, 0.3669, 0.6359]]}}, "values": {"formation_energy_eV_per_atom": -2.374, "energy_above_hull_meV_per_atom": 48, "cohesive_energy_eV_per_atom": 3.89, "band_gap_eV": 5.12, "gap_is_direct": true, "least_direct_gap_eV": 5.12, "density_g_per_cm3": 3.08, "volume_Å3_per_atom": 30.06, "magnetic_order": "none", "dimensions_of_bonding": 3, "is_polar": false, "nearest_neighbours_Å": {"Cd–Cl": 2.63, "Ca–Cl": 2.72, "Ba–Cl": 3.07}, "neighbours": {"Ba": "6 Cl at 3.07 Å [BaCl₆ octahedron]", "Ca": "6 Cl at 2.72 Å [CaCl₆ octahedron, angles 82 to 95°]", "Cd": "6 Cl at 2.63 Å [CdCl₆ octahedron, angles 85 to 95°]", "Cl": "1 Cd at 2.63 Å, 1 Ca at 2.72 Å and 1 Ba at 3.07 Å"}, "shortest_distances_of_other_pairs_Å": {"Ca–Cd": 3.99}, "lowest_mixture_of_other_formulas": [{"formula": "BaCl2", "space_group": "Pnma", "share_of_atoms": 0.333, "formation_energy_eV_per_atom": -3.03, "structure_is_from": "the Materials Project"}, {"formula": "CdCl2", "space_group": "R-3m", "share_of_atoms": 0.333, "formation_energy_eV_per_atom": -1.429, "structure_is_from": "the Materials Project"}, {"formula": "CaCl2", "space_group": "Pbca", "share_of_atoms": 0.333, "formation_energy_eV_per_atom": -2.808, "structure_is_by_analogy": true}], "energy_above_that_mixture_meV_per_atom": 48}, "notes_on_the_results": {"notes": ["Through its 6 Cl, Ba shares corners with 6 Ca and 6 Cd. Through its 6 Cl, Ca shares edges with 3 Cd, and corners with 6 Ba. Through its 6 Cl, Cd shares edges with 3 Ca, and corners with 6 Ba.", "The CaCl₂ in the mixture lies 10 meV per atom below a measured form, which is in space group Pnnm (COD 1011280).", "No moments survive from a start with parallel spins.", "The band gap is direct, at Γ."], "on_the_method": {"known_error": "On compounds with a large volume per atom in our tests, it missed measured formation enthalpies by 0.06 eV per atom and volumes by 1.7% on average. Its competing phases and elements may have used any of our builds. Put on one zero, their energies agreed within 0.13 meV per atom in nine of ten, but about one magnetic run in fifty ended in another state."}}, "run_times": {"relaxation_and_ground_state": ["The learned potential PET-MAD, first guess at the structure, which DFT may not use (18 atoms): 10 s on 4 vCPUs (AMD EPYC).", "r²SCAN+rVV10 single point, 2 runs (18 atoms): 20 s (75 k-points) and 29 s (32 k-points, spin-polarised) on 4 vCPUs (Intel Xeon).", "r²SCAN+rVV10 relaxation (18 atoms, 32 k-points, 5 steps): 10 s on 16 vCPUs (Intel Xeon).", "r²SCAN+rVV10 single point with band energies (18 atoms, 32 k-points, bands at 24 k-points): 12 s on 16 vCPUs (Intel Xeon).", "r²SCAN+rVV10 single point with band energies (18 atoms, 32 k-points, bands at 4 k-points): 16 s on 4 vCPUs (Intel Xeon).", "Together these used 11 vCPU-minutes."]}}